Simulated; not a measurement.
{"title": "First ligand exchange, on hydroxylated α-Al₂O₃(0001), with 15.3 bridging OH per nm²: MoF₆ binds at O–H and loses F as HF", "sort": "first ligand exchange", "process": "Steps of this sort occur in a precursor's half-cycle of atomic layer deposition. These molecules and this surface are one of many combinations that were calculated for comparison, and need not be a working process.", "equation": "O–H* + MoF₆ → O–MoF₅* + HF", "notation": "A star marks what is bound to the surface.", "surface": "hydroxylated α-Al₂O₃(0001), with 15.3 bridging OH per nm²", "molecules": ["MoF₆, molybdenum hexafluoride", "HF, hydrogen fluoride"], "series": [{"series": "on several surfaces: MoF₆ binds at X–H and loses F as HF", "what_changes": "the surface", "here": "hydroxylated α-Al₂O₃(0001), with 15.3 bridging OH per nm²"}, {"series": "on hydroxylated α-Al₂O₃(0001), with 15.3 bridging OH per nm²: MF₆ binds at O–H and loses F as HF", "what_changes": "the central atom M", "here": "Mo"}, {"series": "on hydroxylated α-Al₂O₃(0001), with 15.3 bridging OH per nm²: MoF₆ loses one F after another, the first as it arrives from the gas", "what_changes": "the number of ligands already lost", "here": 0}], "method": {"slab": "The slab was cut from the bulk crystal, with 4 Al–O₃–Al layers, of which the lowest is held. Each outer Al was replaced by three H. Its back is bare and relaxed. The cell has r²SCAN+rVV10's own lattice constants. For this record DFT relaxed all but the 35 held atoms of the slab's 154 (Al₄₉H₂₁O₈₄), in a periodic cell of 12.58 by 12.58 Å at 120° (1.37 nm²) that is 25 Å high.", "dft": "Plane-wave PAW DFT in our DFT code, with a cutoff of 570 eV (around which the plane waves fade out), the Γ point alone, Gaussian smearing of 0.01 eV and a dipole correction. Each gas is one molecule in a box, at the same cutoff. Structures were converged on r²SCAN+rVV10's own forces, to 0.03 eV/Å unless a doubt says otherwise, by our optimiser, in which a learned potential only chooses the next point. Each energy is then a single point with a search for lower electronic states, magnetic ones included. The values in HSE06-D3(BJ), rev-vdW-DF2, RPBE and ωB97M-V are such single points on r²SCAN+rVV10's structures, and not those methods' own minima or saddles. RPBE has no dispersion term, so can put a state that dispersion binds, as it does a large adsorbed molecule, far too high. The values on a finer k-mesh are single points on the same structures. VASP 6.6.1 repeated r²SCAN+rVV10's single points, with its own PAW datasets and a cutoff of 600 eV.", "search": "Paths were searched with the potential PET-MAD (PET-MAD-S 1.6, learned from r²SCAN without spin), with D3(BJ) added. From 28 choices of reacting atoms it relaxed 224 poses with the bonds half made, tried to climb from 35 of them to saddles, and drove the bonds from 20 other starts, and found 17 paths, repeats included. The choices were of these sorts: at an OH bonded to two Al, with that group's own hydrogen; at an OH bonded to two Al, with the proton of a neighbour, an OH bonded to two Al; at an OH bonded to two Al, with that group's own hydrogen, from a start that also touches an OH bonded to two Al. A second learned potential made 189 further searches for saddles and relaxed 200 poses of the adsorbed gas. The path that is given began as the second potential's proposal. 6 of the lowest paths were then tried in DFT. The record gives one that runs downhill from the gas if there is one, and otherwise the lowest, preferring those without side reactions. Each saddle has a negative curvature in DFT, and was followed down on both sides. A lower path, or another reaction altogether, may exist. Any barrier between the gas and the path's start wasn't searched for in DFT.", "zero_point_terms": "They are harmonic, from the vibrations of 15 atoms at and around the reacting bonds, with all the others held. Each is for r²SCAN+rVV10's own states, and needn't suit a method whose value is between others.", "warnings": "The optimiser's points go through the program's interface for dynamics, which can warn of a trajectory's energy whenever the search jumps to an unrelated structure. A real change of electronic state at a given structure shows against its single point, and is then listed as a doubt."}, "known_errors": ["This sort of step missed our check against measurements. Against 4 measured apparent activation energies, of silanes with silica's OH and of water with Al–CH₃, with zero-point terms added, r²SCAN+rVV10 was off by 0.27 eV on average (31% of their mean size), and too low in 2. On the same structures the error was 0.26 eV (30%) in HSE06-D3(BJ), 0.28 eV (33%) in rev-vdW-DF2, 0.48 eV (56%) in RPBE. Of 5 differences over 0.3 eV between those cases, r²SCAN+rVV10 had the right sign in 3, and was off by 0.45 eV (55%) on average. One reference was measured in supercritical CO₂, and one is our slope through two measured rates. No barrier of a metal precursor, or on a nitride, was checked. As a rough test of energies, one molecule's ligand exchanges in r²SCAN+rVV10 released this share of a whole cycle's measured heat, which includes the film's condensation: 72% for Al₂O₃.", "In 97 random steps of this kind, searched with one potential, a second search with twice the tries found a path more than 0.1 eV lower, or one with no barrier, in 16, where barriers averaged 0.9 eV. Three slower ones hadn't ended, and neither search can find a mechanism that wasn't among its routes.", "On our structures, mostly of non-metals, VASP's single points repeated 133 of r²SCAN+rVV10's barriers to 0.008 eV on average (1% of their mean size), and 159 reaction energies to 0.012 eV (1%). A finer k-mesh moved such values by under 0.01 eV on average (under 1%), and by 0.17 eV at most.", "Energies are electronic ones, extrapolated to no smearing, with no zero-point, thermal or entropy terms and no spin–orbit coupling. They hold for this slab and coverage, and the slab's size wasn't varied for this case."], "reacting_bonds": {"site_and_mechanism": "at an OH bonded to two Al, with the proton of a neighbour, an OH bonded to two Al", "bonds_to_form": ["H144–F156", "Mo155–O128"], "bonds_to_break": ["O124–H144"], "pairs_that_the_search_drew_together": ["H151–O124"], "bonds_free_to_break_or_stay": ["Mo155–F156", "O128–H151"]}, "outcome": "Two saddles were found on the path. The path's largest rise is from intermediate 1 to the products apart.", "values": [{"quantity": "barrier", "definition": "The energy of saddle 2 less that of intermediate 1. It's the path's largest rise from a minimum to a later saddle. In HSE06-D3(BJ) and RPBE, another of the path's saddles or minima gives a larger value, which is the one given.", "eV": {"r²SCAN+rVV10": 0.34, "HSE06-D3(BJ)": 0.19, "rev-vdW-DF2": 0.29, "RPBE": 0.18, "ωB97M-V": 0.27, "r²SCAN+rVV10 on a finer k-mesh": 0.34, "r²SCAN+rVV10 in VASP": 0.35}, "agreement": "The slab's 4 methods with dispersion span 0.15 eV, or 44% of r²SCAN+rVV10's value.", "zero_point_term_to_add_eV": {"r²SCAN+rVV10": -0.03}}, {"quantity": "saddle's energy from the gas", "definition": "The energy of saddle 1 less that of the reactants apart. It's negative where the saddle lies below the gas's level.", "eV": {"r²SCAN+rVV10": -0.7, "HSE06-D3(BJ)": -0.53, "rev-vdW-DF2": -0.5, "RPBE": 0.83, "ωB97M-V": -0.48, "r²SCAN+rVV10 on a finer k-mesh": -0.7, "r²SCAN+rVV10 in VASP": -0.69}, "agreement": "The slab's 4 methods with dispersion agree on the sign, and span 0.22 eV, or 31% of r²SCAN+rVV10's value. RPBE, without dispersion, has the opposite sign to r²SCAN+rVV10.", "zero_point_term_to_add_eV": {"r²SCAN+rVV10": -0.1}}, {"quantity": "reverse barrier, out of an earlier well", "definition": "The energy of saddle 1 less that of intermediate 1. It's the largest such rise on the way back from the path's end. In HSE06-D3(BJ), rev-vdW-DF2, RPBE and ωB97M-V, another of the path's saddles or minima gives a larger value, which is the one given. Intermediate 1 comes before the step's own change is complete, and from the path's end back to it the largest rise is only 0.29 eV in r²SCAN+rVV10.", "eV": {"r²SCAN+rVV10": 0.77, "HSE06-D3(BJ)": 1.1, "rev-vdW-DF2": 0.81, "RPBE": 1.24, "ωB97M-V": 0.93, "r²SCAN+rVV10 on a finer k-mesh": 0.77, "r²SCAN+rVV10 in VASP": 0.78}, "agreement": "The slab's 4 methods with dispersion span 0.33 eV, or 43% of r²SCAN+rVV10's value.", "zero_point_term_to_add_eV": {"r²SCAN+rVV10": -0.11}}, {"quantity": "largest rise", "definition": "Each method's own largest rise from one state to a later one, between the reactants and the products, among the states that it calculated. In r²SCAN+rVV10 it's from intermediate 1 to the products apart.", "eV": {"r²SCAN+rVV10": 0.75, "HSE06-D3(BJ)": 0.64, "rev-vdW-DF2": 0.65, "RPBE": 0.83, "ωB97M-V": 0.61, "r²SCAN+rVV10 on a finer k-mesh": 0.75, "r²SCAN+rVV10 in VASP": 0.76}, "agreement": "The slab's 4 methods with dispersion span 0.14 eV, or 19% of r²SCAN+rVV10's value.", "zero_point_term_to_add_eV": {"r²SCAN+rVV10": -0.12}}, {"quantity": "adsorption energy", "definition": "The energy of the path's start less that of the reactants apart. It's negative where the gas binds. The value includes a change of the surface's own, in which Al100–O128 parted. Only places near the reacting sites were searched.", "eV": {"r²SCAN+rVV10": -0.86, "HSE06-D3(BJ)": -0.72, "rev-vdW-DF2": -0.63, "RPBE": 0.65, "ωB97M-V": -0.67, "r²SCAN+rVV10 on a finer k-mesh": -0.86, "r²SCAN+rVV10 in VASP": -0.86}, "agreement": "The slab's 4 methods with dispersion agree on the sign, and span 0.23 eV, or 27% of r²SCAN+rVV10's value. RPBE, without dispersion, has the opposite sign to r²SCAN+rVV10.", "zero_point_term_to_add_eV": {"r²SCAN+rVV10": -0.01}}, {"quantity": "reaction energy", "definition": "The energy of the products apart less that of the reactants apart. It's negative where the step releases energy. The surface after was relaxed from this path's end, and may not be in its lowest form.", "eV": {"r²SCAN+rVV10": -0.72, "HSE06-D3(BJ)": -0.99, "rev-vdW-DF2": -0.67, "RPBE": -0.07, "ωB97M-V": -0.79, "r²SCAN+rVV10 on a finer k-mesh": -0.72, "r²SCAN+rVV10 in VASP": -0.71}, "agreement": "The slab's 4 methods with dispersion agree on the sign, and span 0.32 eV, or 44% of r²SCAN+rVV10's value. RPBE, without dispersion, has the same sign as r²SCAN+rVV10.", "zero_point_term_to_add_eV": {"r²SCAN+rVV10": -0.1}}, {"quantity": "reaction energy before anything leaves", "definition": "The energy of the path's end less that of the reactants apart.", "eV": {"r²SCAN+rVV10": -1.42, "HSE06-D3(BJ)": -1.63, "rev-vdW-DF2": -1.32, "RPBE": -0.41, "ωB97M-V": -1.4, "r²SCAN+rVV10 on a finer k-mesh": -1.42, "r²SCAN+rVV10 in VASP": -1.42}, "agreement": "The slab's 4 methods with dispersion agree on the sign, and span 0.31 eV, or 22% of r²SCAN+rVV10's value. RPBE, without dispersion, has the same sign as r²SCAN+rVV10.", "zero_point_term_to_add_eV": {"r²SCAN+rVV10": -0.02}}, {"quantity": "desorption energy of what leaves", "definition": "The energy of the products apart less that of the path's end. It includes the surface's relaxation afterwards, and no barrier to it was searched for.", "eV": {"r²SCAN+rVV10": 0.7, "HSE06-D3(BJ)": 0.64, "rev-vdW-DF2": 0.65, "RPBE": 0.34, "ωB97M-V": 0.61, "r²SCAN+rVV10 on a finer k-mesh": 0.7, "r²SCAN+rVV10 in VASP": 0.71}, "agreement": "The slab's 4 methods with dispersion agree on the sign, and span 0.09 eV, or 13% of r²SCAN+rVV10's value. RPBE, without dispersion, has the same sign as r²SCAN+rVV10.", "zero_point_term_to_add_eV": {"r²SCAN+rVV10": -0.08}}], "rate_constants": {"about": "log₁₀ of rates in s⁻¹ over one saddle at one site, by harmonic transition-state theory. Each takes its method's energies, and r²SCAN+rVV10's quantum vibrations of the atoms that the zero-point terms cover, with those under 50 cm⁻¹ raised to that. The spread is that of the methods with dispersion. It isn't the whole error, since tunnelling, other paths, anharmonic motion and the other atoms' entropy are left out. None is given where a barrier is too low for the theory, or from a molecule that the method binds by under 3kT. They haven't been checked against measurements, and aren't rates of growth or etching.", "tables": [{"of": "From the gas over saddle 1. It's for a free site and an ideal gas at 1 Torr, and holds while adsorbed molecules mostly desorb again. None is given where they would mostly fill the site.", "rates": [{"celsius": 400, "log10_per_second": {"r²SCAN+rVV10": null, "HSE06-D3(BJ)": null, "rev-vdW-DF2": null, "RPBE": -5.5, "ωB97M-V": 4.3}}]}, {"of": "From intermediate 1 over saddle 2. In HSE06-D3(BJ) and RPBE another saddle or minimum gives a larger rise, so there the step is probably slower. Another stretch of the step rises by more than this barrier, so the whole step can be slower.", "rates": [{"celsius": 100, "log10_per_second": {"r²SCAN+rVV10": 9.1, "HSE06-D3(BJ)": 11.8, "rev-vdW-DF2": 9.9, "RPBE": null, "ωB97M-V": 10.2}, "spread_in_decades": 2.7}, {"celsius": 200, "log10_per_second": {"r²SCAN+rVV10": 10.1, "HSE06-D3(BJ)": null, "rev-vdW-DF2": 10.7, "RPBE": null, "ωB97M-V": 11.0}}, {"celsius": 300, "log10_per_second": {"r²SCAN+rVV10": 10.8, "HSE06-D3(BJ)": null, "rev-vdW-DF2": 11.3, "RPBE": null, "ωB97M-V": 11.5}}, {"celsius": 400, "log10_per_second": {"r²SCAN+rVV10": 11.2, "HSE06-D3(BJ)": null, "rev-vdW-DF2": 11.7, "RPBE": null, "ωB97M-V": 11.8}}]}, {"of": "Backwards from intermediate 1 over saddle 1. In HSE06-D3(BJ), rev-vdW-DF2, RPBE and ωB97M-V another saddle or minimum gives a larger rise, so there the step is probably slower.", "rates": [{"celsius": 100, "log10_per_second": {"r²SCAN+rVV10": 4.0, "HSE06-D3(BJ)": 2.8, "rev-vdW-DF2": 4.4, "RPBE": null, "ωB97M-V": 2.6}, "spread_in_decades": 1.8}, {"celsius": 200, "log10_per_second": {"r²SCAN+rVV10": 5.9, "HSE06-D3(BJ)": 5.0, "rev-vdW-DF2": 6.3, "RPBE": null, "ωB97M-V": 4.8}, "spread_in_decades": 1.5}, {"celsius": 300, "log10_per_second": {"r²SCAN+rVV10": 7.2, "HSE06-D3(BJ)": 6.4, "rev-vdW-DF2": 7.5, "RPBE": null, "ωB97M-V": 6.3}, "spread_in_decades": 1.2}, {"celsius": 400, "log10_per_second": {"r²SCAN+rVV10": 8.1, "HSE06-D3(BJ)": 7.5, "rev-vdW-DF2": 8.4, "RPBE": null, "ωB97M-V": 7.3}, "spread_in_decades": 1.1}]}]}, "notes": ["Where two minima follow each other on the path, the saddle between them wasn't located. They can differ in conformation or in bonding.", "A separate search over sites and conformers found no product of this equation alone that lies more than 0.05 eV below this path's."], "states": {"about": "All of these are r²SCAN+rVV10's, unless a key names another method. An atom's number is its place in the cell, and a bonded neighbour is any atom within about 1.3 times the sum of the covalent radii, which at a saddle can be a mere contact. Energies count from the surface before the step, with any arriving gas far away. An imaginary wavenumber is from DFT's curvature along a direction that the optimiser's model gave, so its size is a lower limit. Stiff vibrations are the harmonic ones above 1300 cm⁻¹, of the atoms around the reacting bonds alone. A slab's gap and edges are those of the whole thin slab at its k-points, surface states and underside included, so they aren't the material's own. Where a molecule has no bound empty level, its LUMO is a state of its box. The dipole is the whole cell's, and is positive where its positive end is on top.", "in_order": [{"state": "the surface before the step", "is": "a minimum", "lengths_Å": {"O124–H144": 0.96, "H151–O124": 2.08, "O128–H151": 0.97}, "stiff_vibrations_per_cm": [3614, 3894], "bonded_neighbours_Å": {"O124": "H144 0.96, Al110 1.82, Al103 1.93", "O128": "H151 0.97, Al109 1.82, Al100 1.93", "H144": "O124 0.96", "H151": "O128 0.97"}, "bader_charges_e": {"O124": -1.44, "O128": -1.5, "H144": 0.57, "H151": 0.62}, "gap_eV": {"r²SCAN+rVV10": 5.0, "HSE06-D3(BJ)": 5.69}, "band_edges_from_the_vacuum_eV": {"r²SCAN+rVV10": {"highest_filled": -5.57, "lowest_empty": -0.57}, "HSE06-D3(BJ)": {"highest_filled": -6.32, "lowest_empty": -0.63}}, "dipole_e_Å": 0.84}, {"state": "the arriving gas", "is": "a molecule of MoF₆", "lengths_Å": {"Mo155–F156": 1.83}, "bonded_neighbours_Å": {"Mo155": "F160 1.83, F161 1.83, F157 1.83, F159 1.83, F158 1.83, F156 1.83", "F156": "Mo155 1.83"}, "bader_charges_e": {"Mo155": 3.25, "F156": -0.54}, "homo_lumo_gap_eV": {"r²SCAN+rVV10": 4.87, "HSE06-D3(BJ)": 6.23}}, {"state": "the path's start", "is": "a minimum", "energy_eV": -0.86, "lengths_Å": {"H144–F156": 1.92, "Mo155–O128": 1.96, "O124–H144": 0.96, "H151–O124": 2.33, "Mo155–F156": 1.9, "O128–H151": 1.05}, "stiff_vibrations_per_cm": [1369, 2332, 3829], "bonded_neighbours_Å": {"O124": "H144 0.96, Al110 1.79, Al103 1.88", "O128": "H151 1.05, Mo155 1.96, Al109 2.03", "H144": "O124 0.96", "H151": "O128 1.05", "Mo155": "F158 1.83, F156 1.90, F161 1.90, F157 1.91, F160 1.92, F159 1.93, O128 1.96", "F156": "Mo155 1.90"}, "bader_charges_e": {"O124": -1.48, "O128": -1.26, "H144": 0.62, "H151": 0.65, "Mo155": 3.16, "F156": -0.6, "sum over the atoms from the gas": -0.42}, "gap_eV": {"r²SCAN+rVV10": 1.28, "HSE06-D3(BJ)": 2.24}, "dipole_e_Å": -0.22, "other_bonds_since_the_reactants": "Al100–O128 parted"}, {"state": "saddle 1", "is": "a saddle", "energy_eV": -0.7, "lengths_Å": {"H144–F156": 1.89, "Mo155–O128": 1.92, "O124–H144": 0.97, "H151–O124": 1.36, "Mo155–F156": 1.91, "O128–H151": 1.17}, "angles_deg": {"O124–H144–F156": 130, "Mo155–F156–H144": 113, "F156–Mo155–O128": 88, "H151–O128–Mo155": 109}, "imaginary_wavenumber_per_cm": 747, "stiff_vibrations_per_cm": [1570, 3710], "bonded_neighbours_Å": {"O124": "H144 0.97, Al110 1.87, Al103 2.08", "O128": "H151 1.17, Mo155 1.92, Al109 2.13", "H144": "O124 0.97", "H151": "O128 1.17", "Mo155": "F158 1.84, F156 1.91, F157 1.91, F161 1.92, F160 1.93, F159 1.93, O128 1.92", "F156": "Mo155 1.91"}, "bader_charges_e": {"O124": -1.4, "O128": -1.22, "H144": 0.63, "H151": 0.64, "Mo155": 3.15, "F156": -0.61}, "gap_eV": {"r²SCAN+rVV10": 1.64, "HSE06-D3(BJ)": 2.62}, "dipole_e_Å": -0.37, "other_bonds_since_the_reactants": "Al100–O128 parted"}, {"state": "intermediate 1", "is": "a minimum", "energy_eV": -1.47, "lengths_Å": {"H144–F156": 1.67, "Mo155–O128": 1.81, "O124–H144": 0.99, "H151–O124": 1.02, "Mo155–F156": 1.96, "O128–H151": 2.39}, "stiff_vibrations_per_cm": [1685, 2721, 3366], "bonded_neighbours_Å": {"O124": "H144 0.99, H151 1.02, Al110 1.94, Al103 2.11", "O128": "Mo155 1.81, Al109 1.94", "H144": "O124 0.99", "H151": "O124 1.02", "Mo155": "O128 1.81, F158 1.85, F157 1.93, F161 1.94, F160 1.94, F159 1.95, F156 1.96", "F156": "Mo155 1.96"}, "bader_charges_e": {"O124": -1.4, "O128": -1.15, "H144": 0.67, "H151": 0.66, "Mo155": 3.13, "F156": -0.66}, "gap_eV": {"r²SCAN+rVV10": 2.64, "HSE06-D3(BJ)": 3.69}, "dipole_e_Å": -0.69, "other_bonds_since_the_reactants": "Al100–O128 parted"}, {"state": "saddle 2", "is": "a saddle", "energy_eV": -1.13, "lengths_Å": {"H144–F156": 0.97, "Mo155–O128": 1.76, "O124–H144": 1.53, "H151–O124": 0.98, "Mo155–F156": 2.89, "O128–H151": 2.44}, "angles_deg": {"O124–H144–F156": 163, "Mo155–F156–H144": 101, "F156–Mo155–O128": 87, "H151–O128–Mo155": 110}, "imaginary_wavenumber_per_cm": 72, "stiff_vibrations_per_cm": [2985, 3506], "bonded_neighbours_Å": {"O124": "H151 0.98, Al110 1.84, Al103 1.95", "O128": "Mo155 1.76, Al109 2.03", "H144": "F156 0.97", "H151": "O124 0.98", "Mo155": "O128 1.76, F158 1.86, F160 1.88, F159 1.88, F157 1.88, F161 1.89", "F156": "H144 0.97"}, "bader_charges_e": {"O124": -1.47, "O128": -1.05, "H144": 0.73, "H151": 0.62, "Mo155": 3.11, "F156": -0.77}, "gap_eV": {"r²SCAN+rVV10": 1.99, "HSE06-D3(BJ)": 3.05}, "dipole_e_Å": -0.46, "other_bonds_since_the_reactants": "Al100–O128 parted"}, {"state": "intermediate 2", "is": "a minimum", "energy_eV": -1.41, "lengths_Å": {"H144–F156": 0.97, "Mo155–O128": 1.77, "O124–H144": 1.55, "H151–O124": 0.98, "Mo155–F156": 4.21, "O128–H151": 2.46}, "other_bonds_since_the_reactants": "Al100–O128 parted"}, {"state": "the path's end", "is": "a minimum", "energy_eV": -1.42, "lengths_Å": {"H144–F156": 0.98, "Mo155–O128": 1.76, "O124–H144": 2.68, "H151–O124": 0.97, "Mo155–F156": 4.99, "O128–H151": 2.48}, "stiff_vibrations_per_cm": [2938, 3669], "bonded_neighbours_Å": {"O124": "H151 0.97, Al110 1.80, Al103 1.87", "O128": "Mo155 1.76, Al109 2.00", "H144": "F156 0.98", "H151": "O124 0.97", "Mo155": "O128 1.76, F160 1.84, F159 1.87, F158 1.87, F157 1.88, F161 1.89", "F156": "H144 0.98"}, "bader_charges_e": {"O124": -1.49, "O128": -1.04, "H144": 0.72, "H151": 0.61, "Mo155": 3.12, "F156": -0.78}, "gap_eV": {"r²SCAN+rVV10": 1.47, "HSE06-D3(BJ)": 2.54}, "dipole_e_Å": -0.51, "other_bonds_since_the_reactants": "Al100–O128 parted"}, {"state": "the surface after the step", "is": "a minimum", "lengths_Å": {"Mo155–O128": 1.76, "H151–O124": 0.97, "O128–H151": 2.49}, "stiff_vibrations_per_cm": [3704], "bonded_neighbours_Å": {"O124": "H151 0.97, Al110 1.79, Al103 1.87", "O128": "Mo155 1.76, Al109 2.01", "H151": "O124 0.97", "Mo155": "O128 1.76, F160 1.84, F159 1.88, F158 1.88, F157 1.88, F161 1.89"}, "bader_charges_e": {"O124": -1.49, "O128": -1.02, "H151": 0.62, "Mo155": 3.12}, "gap_eV": {"r²SCAN+rVV10": 1.35, "HSE06-D3(BJ)": 2.41}, "band_edges_from_the_vacuum_eV": {"r²SCAN+rVV10": {"highest_filled": -6.97, "lowest_empty": -5.62}, "HSE06-D3(BJ)": {"highest_filled": -7.76, "lowest_empty": -5.35}}, "dipole_e_Å": -0.23, "other_bonds_since_the_reactants": "Al100–O128 parted"}, {"state": "the leaving gas", "is": "a molecule of HF", "lengths_Å": {"H144–F156": 0.92}, "stiff_vibrations_per_cm": [4092], "bonded_neighbours_Å": {"H144": "F156 0.92", "F156": "H144 0.92"}, "bader_charges_e": {"H144": 0.72, "F156": -0.72}, "homo_lumo_gap_eV": {"r²SCAN+rVV10": 9.74, "HSE06-D3(BJ)": 10.74}}]}, "structures": {"about": "Positions in Å of the reacting groups and the atoms that hold them, with the vacuum along +z. The slab is periodic in its plane, so two bonded atoms may be printed a cell apart. The minima and saddles are r²SCAN+rVV10's.", "the path's start": "Al103 5.40 8.30 11.41; Al109 3.62 3.06 11.72; Al110 2.71 7.78 11.74; O124 4.25 7.34 12.53; O128 3.57 4.57 13.08; H144 4.43 7.29 13.47; H151 4.47 5.04 12.81; Mo155 3.51 4.51 15.03; F156 4.56 6.10 14.98; F157 3.60 2.60 15.03; F158 3.54 4.49 16.86; F159 5.37 4.00 14.99; F160 2.30 6.00 15.12; F161 1.74 3.84 14.88", "saddle 1": "Al103 5.42 8.27 11.36; Al109 3.62 3.12 11.72; Al110 2.67 7.78 11.71; O124 4.18 7.13 12.58; O128 3.48 4.78 13.05; H144 4.37 7.35 13.50; H151 3.94 5.81 12.73; Mo155 3.49 4.67 14.96; F156 4.62 6.21 14.98; F157 3.49 2.77 14.92; F158 3.47 4.67 16.80; F159 5.32 4.06 14.98; F160 2.36 6.24 15.00; F161 1.66 4.09 14.96", "saddle 2": "Al103 5.42 8.31 11.38; Al109 3.60 3.07 11.73; Al110 2.72 7.77 11.72; O124 4.28 7.30 12.58; O128 3.29 4.42 13.22; H144 4.64 7.14 14.06; H151 4.55 6.37 12.46; Mo155 3.27 4.37 14.98; F156 4.88 6.77 14.93; F157 3.40 2.49 15.13; F158 3.52 4.68 16.80; F159 5.14 4.15 14.99; F160 2.40 6.03 15.02; F161 1.47 3.81 15.14", "the path's end": "Al103 5.40 8.31 11.39; Al109 3.60 3.07 11.74; Al110 2.75 7.77 11.74; O124 4.30 7.37 12.57; O128 3.31 4.39 13.21; H144 6.44 8.11 14.01; H151 4.58 6.45 12.67; Mo155 3.34 4.48 14.98; F156 6.20 8.57 14.84; F157 3.27 2.61 15.09; F158 3.31 4.41 16.84; F159 5.20 4.40 15.08; F160 3.34 6.32 15.06; F161 1.45 4.56 15.07"}, "notes_on_the_results": {"doubts": ["The barrier counts from intermediate 1, in which a bond has already changed, and which lies 0.61 eV below the whole adsorbed gas."]}, "run_times": ["search for the step's paths with the learned potential PET-MAD and D3(BJ) (161 atoms): 6,503 s on 16 vCPUs (Intel Xeon).", "first guesses at the step's saddles with the learned potential PET-MAD and D3(BJ) (161 atoms): 569 s on 16 vCPUs (AMD EPYC).", "searches for saddles and their ends with a learned potential, and not DFT, 3 runs (161 atoms): 40 to 411 s each on one shared H100.", "relaxations with a learned potential, and not DFT, 2 runs (159 to 161 atoms): 40 to 44 s each on one shared H100.", "checks of the proposed structures with the learned potential PET-MAD and D3(BJ), 2 runs (161 atoms): 38 to 1,550 s each on 8 vCPUs (AMD EPYC, Intel Xeon).", "r²SCAN+rVV10 relaxation in our DFT code, with the learned potential PET-MAD choosing the steps, 10 runs (154 to 161 atoms): 36 to 230 s each on 16 vCPUs (AMD EPYC, Intel Xeon).", "r²SCAN+rVV10 single point in our DFT code, with a search for lower electronic states, 17 runs (154 to 161 atoms): 67 to 632 s each on 16 vCPUs (AMD EPYC, Intel Xeon).", "r²SCAN+rVV10 relaxation of a molecule in our DFT code, with the learned potential PET-MAD choosing the steps, 2 runs (2 to 7 atoms): 20 to 23 s each on 8 vCPUs (AMD EPYC).", "r²SCAN+rVV10 single point of a molecule in our DFT code, with a search for lower electronic states, 4 runs (2 to 7 atoms): 16 to 41 s each on 8 vCPUs (AMD EPYC).", "r²SCAN+rVV10 search for saddles and their ends in our DFT code, with the learned potential PET-MAD choosing the steps (161 atoms): 4,772 s on 16 vCPUs (AMD EPYC).", "search for the lowest product with the learned potential PET-MAD and D3(BJ) (161 atoms): 629 s on 16 vCPUs (AMD EPYC).", "rev-vdW-DF2 single point of a molecule in our DFT code, with a search for lower electronic states, 2 runs (2 to 7 atoms): 17 to 30 s each on 8 vCPUs (AMD EPYC).", "RPBE single point of a molecule in our DFT code, with a search for lower electronic states, 2 runs (2 to 7 atoms): 8 to 18 s each on 8 vCPUs (AMD EPYC).", "HSE06-D3(BJ) single point of a molecule in our DFT code, with a search for lower electronic states (7 atoms): 8 s on one H200.", "ωB97M-V single point of a molecule in our DFT code, with a search for lower electronic states (7 atoms): 10 s on one H200.", "HSE06-D3(BJ) single point of a molecule in our DFT code, with a search for lower electronic states (2 atoms): 17 s on 8 vCPUs (Intel Xeon).", "ωB97M-V single point of a molecule in our DFT code, with a search for lower electronic states (2 atoms): 61 s on 8 vCPUs (Intel Xeon).", "rev-vdW-DF2 single point in our DFT code, with a search for lower electronic states (154 atoms): 59 s on 16 vCPUs (AMD EPYC).", "RPBE single point in our DFT code, with a search for lower electronic states (154 atoms): 33 s on 16 vCPUs (AMD EPYC).", "HSE06-D3(BJ) single point in our DFT code, with a search for lower electronic states (154 atoms): 13 s on one H200.", "ωB97M-V single point in our DFT code, with a search for lower electronic states (154 atoms): 21 s on one H200.", "rev-vdW-DF2 single points on 6 structures in our DFT code, with a search for lower electronic states (161 atoms): 348 s on 16 vCPUs (AMD EPYC).", "RPBE single points on 6 structures in our DFT code, with a search for lower electronic states (161 atoms): 302 s on 16 vCPUs (AMD EPYC).", "HSE06-D3(BJ) single points on 6 structures in our DFT code, with a search for lower electronic states (161 atoms): 78 s on one H200.", "ωB97M-V single points on 6 structures in our DFT code, with a search for lower electronic states (161 atoms): 137 s on one H200.", "r²SCAN+rVV10 single points on 6 structures in our DFT code, with a search for lower electronic states (161 atoms): 1,923 s on 16 vCPUs (AMD EPYC).", "r²SCAN+rVV10 force constants by finite differences in our DFT code, 7 runs (154 to 161 atoms): 455 to 1,242 s each on 16 vCPUs (AMD EPYC, Intel Xeon).", "r²SCAN+rVV10 force constants by finite differences in our DFT code, 2 runs (2 to 7 atoms): 36 to 226 s each on 8 vCPUs (AMD EPYC)."]}